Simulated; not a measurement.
{"fragment": "Ni(dmap)", "formula": "NiC5H12NO", "covered_by": "O*, 16 in the cell, or 10.4 a nm²", "abbreviations": {"dmap": "1-dimethylamino-2-propoxide, C5H12NO"}, "face": "NiSi(111)", "about": "Part of a network of reactions for the thermal atomic layer deposition of NiSi on itself. The slab was cut from the crystal at rev-vdW-DF2's lattice (a = 5.156, b = 3.364, c = 5.600 Å), and is 8.2 Å thick, with its lowest 57% of atoms held and Ni and Si outermost. In rev-vdW-DF2 it had the lowest surface energy, by only 1 to 3%, of 39 endings of 9 low-index faces that aren't polar, each in its smallest cell, at chemical potentials midway between those of the film's equilibria with its two neighbouring solids. In rev-vdW-DF2's tests of this slab with Cl, CO and an adatom, a finer k-mesh than the energies' moved an energy of adsorption by up to 0.01 eV (0.8%), a wider cell (where the site was the same) by 0.009 eV (0.7%), and more held layers by 0.03 eV (2.3%), where the percentages are of those energies' mean size.", "method": "Plane-wave PAW DFT in our DFT code. rev-vdW-DF2 made the structures and vibrations, from starts that learned potentials proposed, and r²SCAN+rVV10, optB88-vdW and RPBE are single points on those structures. optB88-vdW is close kin to rev-vdW-DF2, so their agreement shows little. RPBE has no dispersion, so it binds large fragments too weakly, to the slab and to each other. A star marks what is adsorbed. Energies are electronic, with no zero-point energy unless they say so. PET-MAD ran with D3 dispersion. The slab is Ni56Si64, with its lowest 68 atoms held, in a cell of 1.54 nm² by 27.5 Å, with a dipole correction. Its k-mesh is 2×2 shifted for structures and 3×3 shifted for energies, which are extrapolated from a Gaussian smearing of 0.2 eV. Each energy had a search for lower electronic states. rev-vdW-DF2's also tested for a magnet, and the other methods have spin only where it found one. In a bond or a structure the slab's atoms are marked (s) and the layer's (l), and z is from the slab's highest atom under the layer alone. Atoms count as bonded within 1.22 times the sum of their covalent radii plus 0.1 Å, and hollows of different stacking aren't told apart. Wavenumbers are with the slab held still, so by the reduced mass the stretch of a bond to one of its atoms is too low, by up to about half where that atom is much the lighter. The layer is held still too, so the stretch of a heavy atom's bond to one of its light atoms can be several times too low. The layer's copies are spectators, and whatever the equation names is added to them. Every structure has that same count, which stay whole on the slab but are arranged anew, and its energy is taken against the layer alone, as its own search arranged it, which needn't be the lowest way. What is added can squeeze the spectators into the rest of a small cell, which can cost more than on a wide face at this coverage. Only a metal atom that is added, bare or in a complex, may bond to spectators, and not if one of its ligands is their like. Any other bond to one counts as another species, and so as another step. Whether such a layer would form, or last at a process's temperature, isn't tested here.", "the_layer_alone_in_rev-vdW-DF2": {"copies_by_their_bonds": {"O to 2 Si": 9, "O to 1 Ni and 2 Si": 5, "O to 2 Ni and 1 Si": 2}, "it_rebuilds_the_face": "It moves atoms of the slab by up to about 1.3 Å."}, "known_errors": ["Against 9 binding energies of H, O and small molecules on Ru, Rh and Ir, derived from measurements, the mean absolute error was 0.33 eV (29% of the mean size) in rev-vdW-DF2, 0.49 (43%) in r²SCAN+rVV10, 0.33 (29%) in optB88-vdW and 0.29 (25%) in RPBE. In rev-vdW-DF2, all of them were too strong. RPBE's error is mostly that of NH₃ and two alkanes, which it binds too weakly or not at all. In rev-vdW-DF2, 7 differences between them of over 0.2 eV (0.61 on average) were 25% off, and 100% had the right sign. So rev-vdW-DF2 missed our pass mark (0.2 eV and 25%, with differences under 50% off and 85% right in sign). Trends between faces are barely tested. No measured case had a halogen, a precursor or a large ligand, or was on Mo or a compound.", "In all 26 whole reactions that were checked against tabulated enthalpies (of metal halides, carbonyls and RuO₄), all four methods put the way from the gaseous precursor to the film too far uphill, by a mean 1.6 to 1.9 eV a molecule (47% to 57% of the mean size). Their spread doesn't show this error, and how it's shared among the steps is unknown.", "That check is of clean faces. Among spectators only two values were checked, water's binding among O on Ru and CO's barrier to burning among O on Rh (with 0.44 of a layer, against the measured 0.5), and the mean absolute error was 0.18 eV (20% of the mean size) in rev-vdW-DF2, 0.33 (37%) in r²SCAN+rVV10, 0.18 (21%) in optB88-vdW and 0.27 (30%) in RPBE. These are too few for a pass.", "A lower arrangement may exist. A fragment that is no step's reactant has seldom had such a start.", "Of 161 random states and tops on covered faces, a search twice as long from another seed found one lower by over 0.1 eV for 29 (18%), by 1.12 eV at most, and only a higher one for 25. It found one for 1 of the 2 that had none.", "In 14 random cases with no spin in the narrower cells, VASP's r²SCAN+rVV10 gave the saddles' heights over their two ends within 0.008 eV of this program's on average (1.0% of their mean size), and 0.04 eV at worst."], "search": "The learned potential PET-MAD relaxed 120 starts, and then 96 changes to the lowest. Some were set aside, as one of the slab's atoms left its site (30 starts); it broke up (3 starts). Another learned potential relaxed the lowest again. DFT relaxed 1 of the proposed structures.", "reaction": "Ni(solid) + 5 CH4(g) + H2O(g) + NH3(g) → Ni(dmap)* + 6.5 H2(g)", "its_energy_eV": {"covered": {"rev-vdW-DF2": 1.69, "r²SCAN+rVV10": 2.07, "optB88-vdW": 1.37, "RPBE": 4.29, "range": "2.92 eV, 124% of their mean size (0.70 eV without RPBE)", "signs": "agree"}, "clean": {"rev-vdW-DF2": 1.55, "r²SCAN+rVV10": 1.8, "optB88-vdW": 1.4, "RPBE": 3.9}}, "rise_from_the_clean_face_eV": {"rev-vdW-DF2": 0.14, "r²SCAN+rVV10": 0.27, "optB88-vdW": -0.03, "RPBE": 0.4, "range": "0.43 eV, 205% of their mean size (0.30 eV without RPBE)", "signs": "too near zero to tell"}, "in_rev-vdW-DF2": {"bonded": "Ni to 1 Ni and 4 Si; O to 1 Si", "bonded_on_the_clean_face": "Ni to 2 Ni and 3 Si; O to 1 Si", "bonds_to_the_slab_Å": {"Ni1–Si(s)": [2.21, 2.37, 2.53, 2.76], "Ni1–Ni(s)": [2.53], "O8–Si(s)": [1.7]}, "own_bonds_Å": {"C2–C6": 1.52, "Ni1–O8": 2.03, "C6–O8": 1.45, "C6–C9": 1.51, "Ni1–N12": 2.08, "C9–N12": 1.49, "N12–C13": 1.49, "N12–C17": 1.49}, "bader_charge_e": -0.5, "bader_charges_e": {"Ni1": 0.03, "C2": 0.03, "C6": 0.45, "O8": -1.3, "C9": 0.3, "N12": -0.93, "C13": 0.28, "C17": 0.28}, "work_function_eV": {"the_layer_alone": 5.76, "with_it": 4.15}, "to_the_nearest_spectators_Å": ["H18–O(l) 2.19", "O8–O(l) 2.59", "H16–O(l) 2.91"], "structure_Å": "Ni1 0.00 0.00 0.97; C2 -2.49 1.65 4.03; H3 -3.19 0.80 3.97; H4 -2.98 2.53 3.60; H5 -2.28 1.86 5.09; C6 -1.21 1.33 3.29; H7 -0.55 2.21 3.28; O8 -1.51 0.97 1.92; C9 -0.50 0.10 3.80; H10 -1.22 -0.74 3.80; H11 -0.14 0.25 4.84; N12 0.64 -0.29 2.93; C13 1.80 0.62 3.15; H14 2.08 0.61 4.22; H15 1.53 1.65 2.86; H16 2.64 0.29 2.54; C17 1.04 -1.68 3.30; H18 1.93 -1.97 2.75; H19 0.21 -2.36 3.07; H20 1.25 -1.72 4.39; Si(s) -1.65 -0.89 -0.48; Ni(s) -0.81 1.12 -1.16; Si(s) 1.40 1.12 -0.81; Si(s) 1.47 -1.27 -0.07; Si(s) -1.92 1.94 0.59; O(l) 2.87 -1.31 0.88; O(l) -1.41 3.44 1.13; O(l) 4.92 0.23 0.72"}, "notes": ["Some of the clean face's values are from a cell of another width.", "Ni(dmap)* is bound differently on the clean face (Ni to 2 Ni and 3 Si; O to 1 Si), so the two faces' values are of unlike states."], "doubts": ["Some of these results are doubtful; see the notes after them."], "notes_on_the_results": {"doubts": ["Ni(dmap)*, with the layer, moves an atom of the slab by about 1.84 Å, so it doesn't simply lie on the face as that was cut."]}, "run_times": ["a search for a fragment's layers with the learned potential PET-MAD (148 atoms): 8,500 s on 16 vCPUs (Intel Xeon).", "anneals by molecular dynamics, and relaxations with a learned potential, and not DFT (136 atoms): 166 s on one shared H100.", "relaxations with a learned potential, and not DFT, 2 runs (136 to 156 atoms): 2 s each on one shared H100.", "rev-vdW-DF2 relaxation of a slab in our DFT code, 6 runs (136 to 156 atoms): 142 to 727 s each on 16 vCPUs (AMD EPYC, Intel Xeon).", "rev-vdW-DF2 single point on a slab in our DFT code, with a search for lower electronic states, 6 runs (136 to 156 atoms): 73 to 2,230 s each on 16 vCPUs (AMD EPYC, Intel Xeon).", "a search for a fragment's poses with the learned potential PET-MAD (140 atoms): 1,448 s on 16 vCPUs (Intel Xeon).", "a search for a fragment's poses among spectators with the learned potential PET-MAD (156 atoms): 3,149 s on 16 vCPUs (AMD EPYC).", "r²SCAN+rVV10 single point on a slab in our DFT code, with a search for lower electronic states, 3 runs (136 to 156 atoms): 394 to 1,709 s each on 16 vCPUs (AMD EPYC, Intel Xeon).", "optB88-vdW single point on a slab in our DFT code, with a search for lower electronic states, 3 runs (136 to 156 atoms): 70 to 135 s each on 16 vCPUs (AMD EPYC, Intel Xeon).", "RPBE single point on a slab in our DFT code, with a search for lower electronic states, 3 runs (136 to 156 atoms): 98 to 167 s each on 16 vCPUs (Intel Xeon).", "rev-vdW-DF2 force constants of an adsorbate by finite differences in our DFT code, 4 runs (156 atoms): 1,289 to 1,912 s each on 16 vCPUs (AMD EPYC, Intel Xeon)."]}